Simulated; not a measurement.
{"formula": "ScZnGa", "space_group": "Imm2", "property": "magnetic moments under pressure", "method": {"name": "r²SCAN, from cells of slightly less and more volume with the shape and atoms relaxed, at 0 K", "program": "dft", "known_error": "In our tests of r²SCAN on three strongly magnetic metals, the net moment's fall with pressure was within 12% of the measured one in two of them, but three times too small in YFe₂, and in 29 crystals whose d ln m/d ln V was 1 or more, another meta-GGA found no magnetic order in half, and typically differed by a factor of two in the rest."}, "caution": "The crystal's structure or ground state is in some doubt; see the notes after the results.", "values": {"log_moment_slope_with_log_volume": -3.15, "hydrostatic_bulk_modulus_GPa": 85.8}, "structure": {"cell": {"a": 4.269, "b": 6.553, "c": 7.424}, "sites": [["Sc", "2a", 0, 0, 0], ["Sc", "2b", 0, 0.5, 0.0039], ["Zn", "4d", 0, 0.2209, 0.3338], ["Ga", "4d", 0, 0.234, 0.6693]], "relaxed_in": "r²SCAN", "starting_structure": "a calculated one from the Open Quantum Materials Database"}, "ground_state": {"method": "r²SCAN", "program": "dft", "energy_above_hull_meV_per_atom": 43, "magnetic_order": "ferromagnetic", "kind_of_order_is_decided_in_this_method": false}, "notes_on_the_results": {"notes": ["With 2% less and more volume (steps of 0.02 in ln V), and the shape and atoms relaxed, in the same magnetic order, the pressure changes by +1.79 and −1.65 GPa, which is a bulk modulus of 85.8 GPa. Each 1% of volume changes a by 0.24%, b by 0.49% and c by 0.28%.", "The integral of the spin density's size, which is 0.06 μB per atom, changes by +6.88% when squeezed and by −5.70% when stretched, so d ln m/d ln V is −3.15. The net moment changes by +0.014 and −0.011 μB per formula unit.", "The remaining notes are on the crystal's structure and ground state.", "The crystal lies 43 meV per atom above another structure of this formula, one from our own calculations in space group P6_3mc.", "The magnetic order is undecided, since the lowest states are too close to rank with confidence. DFT often gives a metal weak moments that the real one lacks, so this one's may not be real."]}, "run_times": {"this_property": ["r²SCAN relaxation in a fixed cell, 6 runs (6 atoms, 864 k-points, spin-polarised): from 22 s (3 steps) to 84 s (4 steps) on 16 vCPUs, summing to 4.7 min."]}}